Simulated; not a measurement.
{"formula": "W2Rh3Zn", "space_group": "P4/mmm", "property": "electric field gradients and quadrupole couplings", "method": {"name": "r²SCAN", "program": "dft", "known_error": "In our tests on 74 crystals, 83 quadrupole couplings of various elements lay typically 10% from the measured ones, and within 25% four times in five, though small ones can be far off."}, "notes": ["The gradients are for atoms at rest. Vzz is the tensor's principal value of largest size. A coupling is the size of eQVzz/h, for the isotope's tabulated quadrupole moment Q (Stone, IAEA, INDC(NDS)-0833, 2021). A site's number counts its element's sites in the structure's order.", "Spin–orbit coupling is left out, which can move the gradients at and beside W. In our tests it moved some heavy elements' by next to nothing, and Bi's in Bi₂Se₃ by over half.", "We haven't compared a gradient at W with measurement, so the known error doesn't cover it."], "caution": "Some of these results are doubtful; see the notes after them.", "values": {"sites": {"W": {"Vzz_1e21_V_per_m2": 5.25, "asymmetry": 0.0}, "Rh1": {"Vzz_1e21_V_per_m2": -1.48, "asymmetry": 0.0}, "Rh2": {"Vzz_1e21_V_per_m2": 4.0, "asymmetry": 0.0}, "Zn": {"Vzz_1e21_V_per_m2": 0.45, "asymmetry": 0.0, "Vzz_axis": "along c", "isotope": "67Zn", "quadrupole_coupling_size_MHz": 1.31, "highest_NQR_line_MHz": 0.394}}}, "structure": {"cell": {"a": 2.781, "c": 11.019}, "sites": [["W", "2g", 0, 0, 0.1755], ["Rh", "1c", 0.5, 0.5, 0], ["Rh", "2h", 0.5, 0.5, 0.3413], ["Zn", "1b", 0, 0, 0.5]], "relaxed_in": "r²SCAN", "starting_structure": "a calculated one from the Alexandria database"}, "ground_state": {"method": "r²SCAN", "program": "dft", "energy_above_hull_meV_per_atom": 19, "magnetic_order": "none"}, "notes_on_the_results": {"notes": ["At Zn, a coarser mesh of k-points changes the gradient by 6%.", "At W, Rh1 and Rh2, a coarser mesh of k-points may change the gradient by up to a quarter, or by 0.04 × 10²¹ V/m² where it is small."]}, "run_times": {"this_property": ["r²SCAN single point with electric field gradients (6 atoms, 4,410 k-points): 13 s on 16 vCPUs (AMD EPYC).", "r²SCAN single point with electric field gradients (6 atoms, 2,048 k-points): 23 s on 4 vCPUs (AMD EPYC).", "Together these used 5.0 vCPU-minutes."]}}